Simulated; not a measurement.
{"material": "TiN on ZnS(110)", "family": "semiconductors under one contact", "design": {"semiconductor": "ZnS", "face": "(110)", "contact": "TiN"}, "name": "TiN on ZnS(110)", "semiconductor": "ZnS", "semiconductor_face": "(110)", "contact": "TiN", "contact_structure": "rock salt", "contact_space_group": "Fm-3m", "spin": "none, so any magnetic order is left out", "terminating_element": null, "segregated_element": null, "method": "Periodic cells of alternating semiconductor and contact, each with two interfaces and its own orientation of the contact, which takes the strain. The learned potential PET-MAD chose each cell's endings and arrangement. Our DFT code then relaxed all but the semiconductor's middle in r²SCAN (PAW, 480 eV). A barrier joins r²SCAN's Fermi level to the bulk's HSE06 band edges through the electrostatic potential in that middle, with spin–orbit coupling in the valence edge. It and the interface energy are means of the cell's two interfaces. The interface energy is against the bulk semiconductor and the strained contact, whose strain energy is the learned potential's, at the chemical potentials given, which are in the middle of any range that is left free, and against the pure element for any added atoms. That with no reservoir has each cell at the potentials that favour it least, of those that the two crystals allow. A relaxation has settled once its forces are under 0.12 eV/Å and the next step promises under 0.03 eV, or once they are under 0.35 eV/Å and two steps have gained under 0.03 eV.", "check_against_measurements": {"summary": "The calculated electron barriers were compared with 84 published values, for cleanly laid metals and a few silicides on 16 semiconductors, and their difference between two semiconductors under one contact was 0.42 eV off (root mean square), or 0.38 eV without two partly finished cases. Diamond, SiC, GaN and ZnO were then set aside, as their barriers had been 0.6 to 1.2 eV off in separate checks of changing the contact, and on the other eleven it was 0.30 eV off, against 0.58 eV for predicting none, with barriers that were 0.16 eV too low on average, and nearly 0.4 eV on ZnS, ZnTe and CdTe. The difference between two contacts on one III–V crystal was worse than predicting none, and so was that between two nitrides or other such compounds on Si or Ge. On Ge, counting a later comparison, six of the seven contacts that were calculated under 0.35 eV measure 0.49 to 0.60. The ordered alloys, InAs, GaSb, AlSb, AlP, BP, BAs, BeTe, CdSe, the polar faces of CdS, compound contacts on any of these but Si and Ge, hole barriers, interface energies and the effect of changing the face are unchecked.", "properties": {"electron barrier": {"bar": "missed, with an error in a change of 0.42 eV, against a bar of 0.40 and 1.50 for predicting no change, once two partly finished cases are counted", "least_change_taken_as_resolved": "0.45 eV"}}, "failed": {"a barrier's change between two contacts on one III–V crystal": "an error in a change of 0.22 eV, against a bar of 0.40 and 0.17 for predicting no change", "a barrier's change between two nitrides or other such compounds on Si or Ge": "an error in a change of 0.36 eV, against a bar of 0.40 and 0.26 for predicting no change"}}, "notes": ["every interface is clean and at 0 K; the search lets the outer 3 to 4 Å of each crystal mix, which for a reactive metal can take up most or all of the contact, as that may be only 11 Å thick", "the search is short and can miss the lowest arrangement, and the barriers have no image lowering or band bending", "the k-mesh is shifted to leave out the zone's centre, so states at a band's very edge aren't sampled; a negative barrier means that the Fermi level lies in the band, and its size is rough", "VASP supplied the band edges' small steps from the k-mesh to the true extrema, and the spin–orbit shift"], "caution": "Some of these results are doubtful; see the notes after them.", "electron_barrier_eV": 1.24, "hole_barrier_eV": 2.11, "hse06_band_gap_eV": 3.36, "interface_energy_J_per_m2": 1.52, "interface_energy_with_no_reservoir_J_per_m2": 2.78, "values_are": "means over the cells", "cells_without_a_result": 0, "barrier_standard_error_eV": 0.22, "barrier_standard_error_is": "from the difference between a cell's two interfaces", "chemical_potentials_against_the_elements_eV": {"Zn": -0.98, "S": -0.98, "Ti": -1.95, "N": -1.95}, "cells": [{"contact_face": "(111)", "contact_strains_percent": [4.0, 1.8], "area_angstrom2": 82.1, "formula": "N50S63Ti60Zn55", "electron_barrier_eV": 1.23, "hole_barrier_eV": 2.13, "interface_energy_J_per_m2": 1.37, "rough_electron_barriers_at_the_semiconductors_upper_and_lower_faces_from_the_field_in_its_middle_eV": [0.92, 1.53], "k_mesh": [6, 2, 1], "largest_force_eV_per_angstrom": 0.096, "relaxation_settled": true, "thickest_mixed_layer_angstrom": 0.0, "contact_atoms": 110, "contact_atoms_over_3.6_angstrom_from_the_semiconductors": 70, "structure_from_the_learned_potential": {"lattice_angstrom": [[0.0, 5.388, 0.0], [-15.24, 0.0, 0.0], [-7.503, 2.666, 42.567]], "species": ["Ti", "Ti", "Ti", "Ti", "Ti", "Ti", "Ti", "Ti", "Ti", "Ti", "N", "N", "N", "N", "N", "N", "N", "N", "N", "N", "Ti", "Ti", "Ti", "Ti", "Ti", "Ti", "Ti", "Ti", "Ti", "Ti", "S", "S", "S", "S", "S", "S", "Zn", "Zn", "Zn", "Zn", "Zn", "S", "Zn", "S", "S", "S", "S", "S", "S", "S", "Zn", "Zn", "Zn", "Zn", "Zn", "Zn", "Zn", "Zn", "S", "S", "S", "S", "S", "S", "S", "S", "Zn", "Zn", "Zn", "Zn", "S", "S", "S", "S", "Zn", "Zn", "Zn", "Zn", "S", "S", "S", "S", "Zn", "Zn", "Zn", "Zn", "S", "S", "S", "S", "Zn", "Zn", "Zn", "Zn", "S", "S", "S", "S", "Zn", "Zn", "Zn", "Zn", "S", "S", "S", "S", "Zn", "Zn", "Zn", "Zn", "S", "S", "S", "S", "Zn", "Zn", "Zn", "Zn", "S", "S", "S", "Zn", "S", "Zn", "Zn", "Zn", "Zn", "Zn", "Zn", "Zn", "S", "S", "S", "S", "S", "S", "Zn", "Zn", "Zn", "Zn", "Zn", "S", "S", "S", "S", "S", "S", "S", "Ti", "Ti", "Ti", "Ti", "Ti", "Ti", "Ti", "Ti", "Ti", "Ti", "N", "N", "N", "N", "N", "N", "N", "N", "N", "N", "Ti", "Ti", "Ti", "Ti", "Ti", "Ti", "Ti", "Ti", "Ti", "Ti", "N", "N", "N", "N", "N", "N", "N", "N", "N", "N", "Ti", "Ti", "Ti", "Ti", "Ti", "Ti", "Ti", "Ti", "Ti", "Ti", "N", "N", "N", "N", "N", "N", "N", "N", "N", "N", "Ti", "Ti", "Ti", "Ti", "Ti", "Ti", "Ti", "Ti", "Ti", "Ti", "N", "N", "N", "N", "N", "N", "N", "N", "N", "N"], "cartesian_positions_angstrom": [[-14.466, 1.737, -17.959], [-8.377, 1.715, -17.959], [-9.911, 4.411, -17.962], [-12.91, 4.418, -17.957], [-11.43, 1.702, -17.962], [-6.848, 4.41, -17.937], [-2.273, 1.743, -17.911], [-0.756, 4.41, -17.912], [-5.314, 1.757, -17.904], [-3.808, 4.475, -17.892], [-14.431, 5.31, -16.847], [-9.911, 2.59, -16.826], [-12.914, 2.61, -16.805], [-8.4, 5.325, -16.792], [-11.419, 5.286, -16.776], [-6.888, 2.627, -16.736], [-5.336, 5.343, -16.71], [-0.711, 2.652, -16.708], [-3.812, 2.656, -16.692], [-2.251, 5.347, -16.684], [-8.429, 3.552, -15.71], [-6.849, 0.822, -15.702], [-0.718, 0.877, -15.656], [-9.933, 0.786, -15.661], [-2.351, 3.507, -15.622], [-14.357, 3.559, -15.63], [-5.349, 3.527, -15.586], [-12.955, 0.808, -15.616], [-11.373, 3.443, -15.582], [-3.796, 0.85, -15.505], [-3.816, 4.438, -14.05], [-14.586, 5.267, -14.006], [-2.027, 1.845, -13.908], [-9.597, 2.427, -13.9], [-12.938, 2.539, -13.894], [-5.651, 1.761, -13.854], [-7.377, 4.755, -13.583], [-11.438, 5.116, -13.485], [-9.542, 2.877, -11.484], [-13.376, 2.89, -11.437], [-5.628, 2.689, -11.396], [-7.541, 4.055, -11.431], [-1.932, 2.711, -11.321], [-11.421, 4.226, -11.369], [-0.086, 3.992, -11.373], [-3.808, 3.979, -11.264], [-9.509, 1.432, -9.643], [-13.355, 1.392, -9.615], [-5.71, 1.315, -9.543], [-1.914, 1.277, -9.502], [-0.009, 5.331, -9.54], [-7.622, 5.44, -9.518], [-3.805, 5.323, -9.44], [-11.437, 5.526, -9.448], [-13.351, 2.702, -7.665], [-1.89, 2.673, -7.631], [-5.717, 2.689, -7.635], [-9.526, 2.725, -7.656], [-7.625, 4.062, -7.645], [-11.431, 4.07, -7.636], [0.004, 4.044, -7.588], [-3.812, 4.007, -7.538], [-13.328, 1.363, -5.736], [-9.527, 1.366, -5.749], [-5.727, 1.35, -5.72], [-1.899, 1.344, -5.704], [-11.433, 0.011, -5.707], [-7.626, 0.006, -5.711], [-3.809, 0.015, -5.686], [0.007, 0.008, -5.702], [-11.43, 4.041, -3.81], [-7.62, 4.041, -3.81], [-3.81, 4.041, -3.81], [0.0, 4.041, -3.81], [-9.525, 2.694, -3.81], [-5.715, 2.694, -3.81], [-1.905, 2.694, -3.81], [-13.335, 2.694, -3.81], [-9.525, 1.347, -1.905], [-5.715, 1.347, -1.905], [-1.905, 1.347, -1.905], [-13.335, 1.347, -1.905], [-7.62, 0.0, -1.905], [-3.81, 0.0, -1.905], [0.0, 0.0, -1.905], [-11.43, 0.0, -1.905], [-7.62, 4.041, 0.0], [-3.81, 4.041, 0.0], [0.0, 4.041, 0.0], [-11.43, 4.041, 0.0], [-5.715, 2.694, 0.0], [-1.905, 2.694, 0.0], [-13.335, 2.694, 0.0], [-9.525, 2.694, 0.0], [-5.715, 1.347, 1.905], [-1.905, 1.347, 1.905], [-13.335, 1.347, 1.905], [-9.525, 1.347, 1.905], [-3.81, 0.0, 1.905], [0.0, 0.0, 1.905], [-11.43, 0.0, 1.905], [-7.62, 0.0, 1.905], [-3.81, 4.041, 3.81], [0.0, 4.041, 3.81], [-11.43, 4.041, 3.81], [-7.62, 4.041, 3.81], [-1.905, 2.694, 3.81], [-13.335, 2.694, 3.81], [-9.525, 2.694, 3.81], [-5.715, 2.694, 3.81], [-1.862, 1.344, 5.703], [-13.314, 1.376, 5.826], [-9.561, 1.364, 5.774], [-5.722, 1.34, 5.676], [0.034, -0.008, 5.703], [-11.452, -0.019, 5.731], [-7.64, 0.03, 5.668], [-3.781, 0.032, 5.658], [-3.767, 4.027, 7.487], [-7.64, 4.053, 7.553], [-15.204, 4.004, 7.62], [-5.683, 2.743, 7.532], [-11.443, 4.052, 7.751], [-9.509, 2.708, 7.692], [-1.915, 2.637, 7.662], [-13.343, 2.65, 7.84], [-0.024, 0.282, 9.143], [-11.529, 0.332, 9.312], [-3.63, 5.422, 9.344], [-7.582, 5.469, 9.388], [-5.627, 1.265, 9.315], [-1.842, 1.43, 9.593], [-9.54, 1.4, 9.713], [-13.41, 1.376, 9.952], [-3.512, 3.908, 11.02], [-7.301, 3.916, 11.057], [-5.331, 2.635, 11.085], [-9.172, 2.672, 11.661], [-13.99, 1.502, 12.902], [-3.563, 4.547, 13.097], [-6.711, 4.542, 13.116], [-11.383, 1.662, 13.37], [-12.919, 4.358, 13.379], [-5.194, 1.664, 13.418], [-9.711, 4.336, 13.412], [-0.703, 4.37, 13.44], [-2.17, 1.653, 13.461], [-8.166, 1.599, 13.469], [-11.33, 5.255, 14.975], [-0.661, 2.585, 15.035], [-9.792, 2.552, 15.047], [-12.81, 2.596, 15.062], [-14.364, 5.218, 15.072], [-3.673, 2.544, 15.103], [-6.706, 2.55, 15.117], [-8.299, 5.259, 15.125], [-2.102, 5.303, 15.142], [-5.189, 5.306, 15.156], [-12.824, 0.772, 16.168], [-11.318, 3.461, 16.17], [-14.353, 3.48, 16.184], [-9.794, 0.762, 16.187], [-2.134, 3.463, 16.203], [-8.263, 3.458, 16.203], [-0.624, 0.786, 16.21], [-5.198, 3.489, 16.222], [-6.726, 0.783, 16.22], [-3.678, 0.796, 16.23], [-14.346, 1.682, 17.359], [-11.303, 1.658, 17.36], [-9.809, 4.358, 17.37], [-12.816, 4.379, 17.374], [-6.742, 4.374, 17.395], [-3.67, 4.372, 17.4], [-8.266, 1.679, 17.392], [-0.621, 4.368, 17.404], [-2.15, 1.685, 17.409], [-5.209, 1.699, 17.418], [-3.676, 2.586, 18.622], [-2.145, 5.274, 18.622], [-6.741, 2.582, 18.619], [-5.207, 5.274, 18.619], [-9.788, 2.574, 18.611], [-8.269, 5.268, 18.614], [-12.819, 2.578, 18.6], [-11.304, 5.272, 18.608], [-0.616, 2.579, 18.612], [-14.334, 5.279, 18.606], [-6.741, 0.788, 19.821], [-5.212, 3.481, 19.822], [-9.786, 0.788, 19.816], [-8.266, 3.482, 19.82], [-12.82, 0.79, 19.814], [-11.304, 3.482, 19.814], [-0.622, 0.788, 19.815], [-14.339, 3.484, 19.814], [-3.68, 0.788, 19.818], [-2.149, 3.482, 19.816], [-5.212, 1.686, 21.002], [-3.679, 4.38, 21.0], [-8.266, 1.689, 21.012], [-6.742, 4.383, 21.007], [-11.3, 1.692, 21.018], [-9.785, 4.384, 21.017], [-14.333, 1.692, 21.009], [-12.815, 4.386, 21.014], [-2.147, 1.686, 21.0], [-0.618, 4.383, 21.004], [-8.266, 5.29, 22.206], [-6.741, 2.592, 22.193], [-11.3, 5.294, 22.225], [-9.783, 2.598, 22.221], [-14.339, 5.288, 22.197], [-12.819, 2.599, 22.215], [-2.152, 5.281, 22.178], [-0.625, 2.59, 22.183], [-5.212, 5.282, 22.18], [-3.682, 2.586, 22.172], [-6.73, 0.799, 23.4], [-5.202, 3.483, 23.384], [-9.782, 0.81, 23.429], [-8.26, 3.497, 23.414], [-12.818, 0.808, 23.423], [-11.299, 3.508, 23.433], [-0.629, 0.795, 23.39], [-14.339, 3.495, 23.408], [-3.679, 0.78, 23.38], [-2.159, 3.478, 23.382]]}, "structure_relaxed_in_r2scan": {"lattice_angstrom": [[0.0, 5.388, 0.0], [-15.24, 0.0, 0.0], [-7.501, 2.659, 42.597]], "species": ["Ti", "Ti", "Ti", "Ti", "Ti", "Ti", "Ti", "Ti", "Ti", "Ti", "N", "N", "N", "N", "N", "N", "N", "N", "N", "N", "Ti", "Ti", "Ti", "Ti", "Ti", "Ti", "Ti", "Ti", "Ti", "Ti", "S", "S", "S", "S", "S", "S", "Zn", "Zn", "Zn", "Zn", "Zn", "S", "Zn", "S", "S", "S", "S", "S", "S", "S", "Zn", "Zn", "Zn", "Zn", "Zn", "Zn", "Zn", "Zn", "S", "S", "S", "S", "S", "S", "S", "S", "Zn", "Zn", "Zn", "Zn", "S", "S", "S", "S", "Zn", "Zn", "Zn", "Zn", "S", "S", "S", "S", "Zn", "Zn", "Zn", "Zn", "S", "S", "S", "S", "Zn", "Zn", "Zn", "Zn", "S", "S", "S", "S", "Zn", "Zn", "Zn", "Zn", "S", "S", "S", "S", "Zn", "Zn", "Zn", "Zn", "S", "S", "S", "S", "Zn", "Zn", "Zn", "Zn", "S", "S", "S", "Zn", "S", "Zn", "Zn", "Zn", "Zn", "Zn", "Zn", "Zn", "S", "S", "S", "S", "S", "S", "Zn", "Zn", "Zn", "Zn", "Zn", "S", "S", "S", "S", "S", "S", "S", "Ti", "Ti", "Ti", "Ti", "Ti", "Ti", "Ti", "Ti", "Ti", "Ti", "N", "N", "N", "N", "N", "N", "N", "N", "N", "N", "Ti", "Ti", "Ti", "Ti", "Ti", "Ti", "Ti", "Ti", "Ti", "Ti", "N", "N", "N", "N", "N", "N", "N", "N", "N", "N", "Ti", "Ti", "Ti", "Ti", "Ti", "Ti", "Ti", "Ti", "Ti", "Ti", "N", "N", "N", "N", "N", "N", "N", "N", "N", "N", "Ti", "Ti", "Ti", "Ti", "Ti", "Ti", "Ti", "Ti", "Ti", "Ti", "N", "N", "N", "N", "N", "N", "N", "N", "N", "N"], "cartesian_positions_angstrom": [[-14.468, 1.731, -17.971], [-8.385, 1.698, -17.979], [-9.911, 4.41, -17.951], [-12.919, 4.427, -17.958], [-11.428, 1.723, -17.959], [-6.864, 4.381, -17.959], [-2.278, 1.735, -17.917], [-0.76, 4.402, -17.923], [-5.324, 1.76, -17.925], [-3.816, 4.481, -17.932], [-14.447, 5.315, -16.848], [-9.914, 2.574, -16.801], [-12.928, 2.616, -16.799], [-8.397, 5.321, -16.769], [-11.43, 5.294, -16.78], [-6.899, 2.626, -16.747], [-5.354, 5.336, -16.732], [-0.716, 2.641, -16.721], [-3.82, 2.659, -16.71], [-2.258, 5.34, -16.71], [-8.425, 3.536, -15.703], [-6.851, 0.817, -15.717], [-0.743, 0.865, -15.655], [-9.935, 0.773, -15.658], [-2.365, 3.513, -15.634], [-14.389, 3.554, -15.632], [-5.343, 3.508, -15.605], [-12.966, 0.808, -15.625], [-11.388, 3.45, -15.591], [-3.791, 0.824, -15.541], [-3.839, 4.451, -14.054], [-14.562, 5.267, -14.017], [-2.035, 1.845, -13.918], [-9.579, 2.404, -13.886], [-12.93, 2.545, -13.903], [-5.664, 1.773, -13.849], [-7.31, 4.778, -13.569], [-11.513, 5.144, -13.47], [-9.537, 2.88, -11.502], [-13.374, 2.886, -11.441], [-5.618, 2.674, -11.401], [-7.535, 4.051, -11.426], [-1.932, 2.726, -11.267], [-11.427, 4.221, -11.367], [-0.083, 3.991, -11.372], [-3.806, 3.972, -11.233], [-9.503, 1.432, -9.644], [-13.348, 1.386, -9.612], [-5.709, 1.311, -9.528], [-1.91, 1.262, -9.476], [0.003, 5.329, -9.544], [-7.621, 5.433, -9.522], [-3.81, 5.322, -9.421], [-11.429, 5.52, -9.452], [-13.348, 2.701, -7.671], [-1.888, 2.674, -7.626], [-5.717, 2.691, -7.636], [-9.523, 2.721, -7.663], [-7.624, 4.058, -7.641], [-11.428, 4.067, -7.635], [0.006, 4.04, -7.586], [-3.81, 4.001, -7.522], [-13.324, 1.362, -5.735], [-9.527, 1.364, -5.747], [-5.729, 1.349, -5.716], [-1.897, 1.344, -5.698], [-11.432, 0.007, -5.716], [-7.626, 0.004, -5.72], [-3.809, 0.019, -5.69], [0.01, 0.007, -5.71], [-11.43, 4.041, -3.81], [-7.62, 4.041, -3.81], [-3.81, 4.041, -3.81], [0.0, 4.041, -3.81], [-9.525, 2.694, -3.81], [-5.715, 2.694, -3.81], [-1.905, 2.694, -3.81], [-13.335, 2.694, -3.81], [-9.525, 1.347, -1.905], [-5.715, 1.347, -1.905], [-1.905, 1.347, -1.905], [-13.335, 1.347, -1.905], [-7.62, 0.0, -1.905], [-3.81, 0.0, -1.905], [0.0, 0.0, -1.905], [-11.43, 0.0, -1.905], [-7.62, 4.041, 0.0], [-3.81, 4.041, 0.0], [0.0, 4.041, 0.0], [-11.43, 4.041, 0.0], [-5.715, 2.694, 0.0], [-1.905, 2.694, 0.0], [-13.335, 2.694, 0.0], [-9.525, 2.694, 0.0], [-5.715, 1.347, 1.905], [-1.905, 1.347, 1.905], [-13.335, 1.347, 1.905], [-9.525, 1.347, 1.905], [-3.81, 0.0, 1.905], [0.0, 0.0, 1.905], [-11.43, 0.0, 1.905], [-7.62, 0.0, 1.905], [-3.81, 4.041, 3.81], [0.0, 4.041, 3.81], [-11.43, 4.041, 3.81], [-7.62, 4.041, 3.81], [-1.905, 2.694, 3.81], [-13.335, 2.694, 3.81], [-9.525, 2.694, 3.81], [-5.715, 2.694, 3.81], [-1.863, 1.348, 5.697], [-13.311, 1.376, 5.802], [-9.553, 1.366, 5.769], [-5.718, 1.343, 5.676], [0.03, -0.004, 5.699], [-11.444, -0.016, 5.722], [-7.633, 0.031, 5.669], [-3.78, 0.036, 5.661], [-3.766, 4.034, 7.489], [-7.626, 4.057, 7.552], [-15.204, 4.004, 7.606], [-5.674, 2.747, 7.536], [-11.426, 4.054, 7.725], [-9.49, 2.716, 7.686], [-1.918, 2.645, 7.655], [-13.334, 2.666, 7.803], [-0.01, 0.286, 9.123], [-11.502, 0.334, 9.278], [-3.63, 5.416, 9.363], [-7.568, 5.47, 9.391], [-5.619, 1.274, 9.321], [-1.838, 1.429, 9.575], [-9.522, 1.412, 9.701], [-13.384, 1.398, 9.853], [-3.481, 3.896, 11.029], [-7.295, 3.929, 11.069], [-5.325, 2.641, 11.108], [-9.172, 2.678, 11.682], [-14.01, 1.471, 12.928], [-3.582, 4.604, 13.09], [-6.706, 4.623, 13.116], [-11.398, 1.659, 13.382], [-12.921, 4.37, 13.391], [-5.192, 1.657, 13.391], [-9.73, 4.342, 13.425], [-0.709, 4.373, 13.446], [-2.155, 1.66, 13.456], [-8.175, 1.599, 13.478], [-11.355, 5.265, 15.0], [-0.712, 2.609, 15.07], [-9.805, 2.542, 15.048], [-12.803, 2.636, 15.084], [-14.371, 5.184, 15.104], [-3.68, 2.532, 15.104], [-6.688, 2.551, 15.118], [-8.314, 5.269, 15.152], [-2.091, 5.319, 15.149], [-5.188, 5.322, 15.174], [-12.845, 0.788, 16.188], [-11.326, 3.46, 16.195], [-14.362, 3.47, 16.204], [-9.796, 0.767, 16.204], [-2.147, 3.473, 16.222], [-8.256, 3.468, 16.207], [-0.626, 0.797, 16.223], [-5.205, 3.508, 16.219], [-6.74, 0.788, 16.227], [-3.676, 0.804, 16.244], [-14.362, 1.71, 17.365], [-11.285, 1.645, 17.382], [-9.836, 4.352, 17.372], [-12.826, 4.38, 17.403], [-6.746, 4.41, 17.409], [-3.66, 4.384, 17.392], [-8.248, 1.698, 17.4], [-0.614, 4.38, 17.434], [-2.177, 1.693, 17.427], [-5.217, 1.695, 17.434], [-3.684, 2.59, 18.634], [-2.155, 5.281, 18.64], [-6.741, 2.588, 18.625], [-5.211, 5.283, 18.637], [-9.792, 2.579, 18.619], [-8.272, 5.275, 18.628], [-12.827, 2.583, 18.619], [-11.311, 5.276, 18.617], [-0.628, 2.583, 18.631], [-14.344, 5.28, 18.621], [-6.741, 0.798, 19.857], [-5.215, 3.477, 19.834], [-9.778, 0.774, 19.836], [-8.258, 3.47, 19.84], [-12.838, 0.779, 19.832], [-11.31, 3.5, 19.825], [-0.628, 0.778, 19.848], [-14.353, 3.476, 19.85], [-3.692, 0.784, 19.842], [-2.154, 3.479, 19.834], [-5.208, 1.692, 21.022], [-3.683, 4.379, 21.02], [-8.27, 1.69, 21.026], [-6.744, 4.379, 21.021], [-11.305, 1.69, 21.03], [-9.79, 4.383, 21.032], [-14.343, 1.688, 21.025], [-12.82, 4.383, 21.031], [-2.16, 1.687, 21.018], [-0.631, 4.384, 21.027], [-8.268, 5.299, 22.205], [-6.74, 2.573, 22.211], [-11.308, 5.274, 22.253], [-9.773, 2.601, 22.218], [-14.34, 5.288, 22.205], [-12.834, 2.598, 22.221], [-2.149, 5.282, 22.206], [-0.629, 2.594, 22.188], [-5.22, 5.277, 22.196], [-3.68, 2.576, 22.206], [-6.74, 0.793, 23.432], [-5.207, 3.483, 23.416], [-9.786, 0.803, 23.443], [-8.264, 3.495, 23.432], [-12.829, 0.803, 23.434], [-11.303, 3.497, 23.447], [-0.638, 0.789, 23.414], [-14.347, 3.486, 23.432], [-3.685, 0.78, 23.415], [-2.167, 3.47, 23.415]]}}, {"contact_face": "(100)", "contact_strains_percent": [4.0, -2.0], "area_angstrom2": 82.1, "formula": "N63S56Ti63Zn54", "electron_barrier_eV": 1.33, "hole_barrier_eV": 2.03, "interface_energy_J_per_m2": 1.67, "k_mesh": [4, 4, 1], "largest_force_eV_per_angstrom": 0.033, "relaxation_settled": true, "thickest_mixed_layer_angstrom": 0.0, "contact_atoms": 126, "contact_atoms_over_3.6_angstrom_from_the_semiconductors": 94, "structure_from_the_learned_potential": {"lattice_angstrom": [[7.62, 5.388, 0.0], [-7.62, 5.388, 0.0], [2.707, -1.539, 42.623]], "species": ["N", "N", "N", "N", "N", "N", "N", "N", "Ti", "N", "Ti", "Ti", "Ti", "Ti", "Ti", "Ti", "Ti", "Ti", "Ti", "Ti", "Ti", "Ti", "Ti", "N", "Ti", "N", "N", "Ti", "N", "N", "N", "Ti", "N", "N", "N", "Ti", "S", "S", "S", "S", "Zn", "Zn", "Zn", "S", "Zn", "S", "S", "Zn", "Zn", "Zn", "S", "Zn", "Zn", "Zn", "Zn", "S", "S", "S", "S", "S", "S", "S", "S", "Zn", "Zn", "Zn", "Zn", "S", "S", "S", "S", "Zn", "Zn", "Zn", "Zn", "S", "S", "S", "S", "Zn", "Zn", "Zn", "Zn", "S", "S", "S", "S", "Zn", "Zn", "Zn", "Zn", "S", "S", "S", "S", "Zn", "Zn", "Zn", "Zn", "S", "S", "S", "S", "Zn", "Zn", "Zn", "Zn", "S", "S", "S", "S", "Zn", "Zn", "Zn", "Zn", "S", "S", "S", "S", "Zn", "Zn", "Zn", "Zn", "Zn", "Zn", "Zn", "S", "S", "S", "Zn", "S", "S", "S", "S", "Zn", "Zn", "Zn", "Zn", "S", "Zn", "Zn", "Zn", "S", "S", "S", "S", "Ti", "N", "N", "N", "Ti", "N", "N", "N", "Ti", "N", "N", "N", "Ti", "Ti", "Ti", "Ti", "Ti", "Ti", "Ti", "Ti", "Ti", "Ti", "Ti", "Ti", "Ti", "N", "Ti", "Ti", "N", "N", "N", "N", "N", "N", "N", "N", "N", "N", "N", "N", "N", "N", "N", "N", "N", "Ti", "Ti", "Ti", "Ti", "Ti", "Ti", "Ti", "Ti", "Ti", "N", "N", "N", "N", "N", "N", "N", "N", "N", "Ti", "Ti", "Ti", "Ti", "Ti", "Ti", "Ti", "Ti", "Ti", "N", "N", "N", "N", "N", "N", "N", "N", "N", "Ti", "Ti", "Ti", "Ti", "Ti", "Ti", "Ti", "Ti", "Ti"], "cartesian_positions_angstrom": [[-1.689, 7.056, -16.127], [2.546, 7.65, -16.122], [-5.919, 6.458, -16.122], [0.005, 9.45, -16.108], [5.083, 5.866, -16.111], [3.401, 3.466, -16.102], [-3.392, 4.664, -16.097], [-0.836, 2.868, -16.099], [-5.506, 4.359, -16.146], [0.844, 5.257, -16.089], [-2.106, 9.162, -16.14], [-1.279, 4.952, -16.14], [-2.95, 2.589, -16.136], [-3.806, 6.757, -16.135], [2.947, 5.545, -16.129], [1.286, 3.185, -16.131], [-0.421, 0.772, -16.128], [0.43, 7.35, -16.129], [-1.687, 7.043, -14.168], [2.552, 7.643, -14.152], [-5.915, 6.457, -14.152], [5.089, 5.883, -14.117], [-0.832, 2.882, -14.066], [-1.32, 4.995, -14.061], [3.422, 3.481, -14.041], [-5.521, 4.366, -14.06], [-2.09, 9.152, -14.047], [0.001, 9.46, -14.031], [1.326, 3.13, -14.048], [-2.947, 2.546, -14.033], [2.954, 5.591, -14.017], [0.832, 5.249, -13.995], [-0.418, 0.796, -13.995], [0.43, 7.336, -13.996], [-3.801, 6.761, -13.992], [-3.417, 4.664, -13.976], [0.16, 4.299, -11.614], [-3.696, 4.143, -11.488], [3.842, 3.968, -11.431], [0.039, 9.428, -11.427], [1.839, 3.034, -10.912], [2.05, 8.457, -10.929], [-1.857, 8.332, -10.881], [5.708, 6.829, -9.76], [0.011, 5.37, -9.584], [-5.733, 6.713, -9.464], [1.932, 6.732, -9.475], [-3.802, 5.383, -9.573], [3.909, 5.485, -9.516], [7.506, 5.497, -9.504], [-1.886, 6.688, -9.386], [-1.912, 2.619, -7.773], [1.905, 2.706, -7.56], [1.914, 8.097, -7.562], [-1.897, 8.115, -7.516], [3.814, 4.058, -7.642], [0.004, 9.45, -7.636], [-0.007, 4.03, -7.666], [-3.799, 4.041, -7.649], [1.9, 6.72, -5.701], [-1.903, 6.714, -5.685], [-1.906, 1.376, -5.756], [1.91, 1.334, -5.697], [-3.808, 5.365, -5.725], [-0.019, 0.011, -5.708], [-0.0, 5.359, -5.735], [3.828, 5.397, -5.712], [-3.81, 4.041, -3.81], [0.0, 9.429, -3.81], [0.0, 4.041, -3.81], [3.81, 4.041, -3.81], [-1.905, 8.082, -3.81], [1.905, 2.694, -3.81], [1.905, 8.082, -3.81], [-1.905, 2.694, -3.81], [-1.905, 6.735, -1.905], [1.905, 1.347, -1.905], [1.905, 6.735, -1.905], [-1.905, 1.347, -1.905], [0.0, 0.0, -1.905], [3.81, 5.388, -1.905], [-3.81, 5.388, -1.905], [0.0, 5.388, -1.905], [0.0, 9.429, 0.0], [3.81, 4.041, 0.0], [-3.81, 4.041, 0.0], [0.0, 4.041, 0.0], [1.905, 2.694, 0.0], [-1.905, 2.694, 0.0], [-1.905, 8.082, 0.0], [1.905, 8.082, 0.0], [1.905, 1.347, 1.905], [-1.905, 1.347, 1.905], [-1.905, 6.735, 1.905], [1.905, 6.735, 1.905], [3.81, 5.388, 1.905], [0.0, 5.388, 1.905], [-7.62, 5.388, 1.905], [-3.81, 5.388, 1.905], [3.81, 4.041, 3.81], [0.0, 4.041, 3.81], [0.0, 9.429, 3.81], [-3.81, 4.041, 3.81], [-1.905, 2.694, 3.81], [1.905, 8.082, 3.81], [1.905, 2.694, 3.81], [-1.905, 8.082, 3.81], [-1.906, 1.354, 5.725], [1.9, 6.729, 5.724], [1.901, 1.353, 5.724], [-1.908, 6.726, 5.718], [-0.003, 5.374, 5.731], [-3.817, 5.389, 5.704], [3.81, 5.393, 5.702], [-0.002, 0.009, 5.692], [-0.004, 9.411, 7.576], [3.811, 4.031, 7.597], [-3.824, 4.028, 7.601], [-0.007, 4.065, 7.671], [1.885, 2.707, 7.625], [-1.898, 2.705, 7.629], [-1.908, 8.059, 7.629], [1.896, 8.054, 7.643], [-0.003, 10.801, 9.415], [3.798, 5.393, 9.467], [-3.808, 5.4, 9.466], [-5.721, 6.749, 9.545], [5.707, 6.744, 9.55], [-1.903, 6.734, 9.552], [-0.017, 5.312, 9.681], [1.887, 6.72, 9.57], [0.002, 9.373, 11.284], [-3.798, 4.033, 11.375], [3.779, 4.012, 11.373], [1.777, 2.793, 11.417], [-1.821, 2.782, 11.427], [1.902, 8.059, 11.491], [-1.911, 8.063, 11.486], [-0.021, 4.128, 11.662], [0.028, 0.246, 12.773], [3.727, 5.728, 12.815], [-3.686, 5.754, 12.831], [-5.698, 6.72, 13.339], [5.732, 6.656, 13.344], [-1.812, 6.821, 13.4], [2.046, 6.987, 13.516], [-1.559, 7.317, 15.887], [-1.943, 9.414, 15.904], [-5.333, 4.6, 15.908], [1.44, 3.447, 15.911], [2.687, 7.901, 15.904], [-2.81, 2.854, 15.932], [-1.091, 5.197, 15.944], [3.18, 5.782, 15.957], [-5.76, 6.725, 15.943], [-0.231, 1.025, 15.959], [0.538, 7.644, 15.972], [-3.662, 7.017, 15.971], [5.281, 6.133, 15.956], [1.024, 5.531, 15.986], [-0.676, 3.144, 16.032], [3.562, 3.724, 16.064], [-3.21, 4.906, 16.066], [0.171, 9.697, 16.079], [-5.333, 4.612, 18.04], [3.144, 5.836, 18.043], [1.436, 3.42, 18.042], [-1.948, 9.407, 18.046], [-2.816, 2.808, 18.043], [-1.095, 5.238, 18.048], [0.58, 7.604, 18.052], [2.701, 7.908, 18.001], [-0.247, 1.036, 18.053], [-3.647, 7.011, 18.058], [-1.534, 7.315, 18.009], [1.021, 5.519, 18.013], [5.259, 6.117, 18.014], [-5.756, 6.713, 18.02], [3.558, 3.722, 18.034], [-3.218, 4.914, 18.035], [-0.68, 3.128, 18.024], [0.168, 9.707, 18.039], [-3.642, 7.015, 20.175], [-1.947, 9.41, 20.17], [-0.254, 1.028, 20.172], [-1.102, 5.22, 20.169], [0.591, 7.614, 20.171], [-5.335, 4.619, 20.169], [1.44, 3.424, 20.167], [3.133, 5.817, 20.167], [-2.795, 2.825, 20.166], [1.012, 5.523, 20.128], [2.708, 7.912, 20.133], [-3.222, 4.922, 20.133], [3.556, 3.722, 20.135], [5.247, 6.122, 20.129], [-0.676, 3.124, 20.132], [-1.528, 7.315, 20.139], [0.168, 9.71, 20.136], [-5.76, 6.718, 20.134], [-1.523, 7.314, 22.27], [0.169, 9.71, 22.27], [-5.756, 6.715, 22.271], [1.017, 5.518, 22.265], [2.71, 7.913, 22.265], [-3.217, 4.92, 22.268], [3.556, 3.723, 22.269], [5.25, 6.116, 22.267], [-0.678, 3.125, 22.264], [3.132, 5.82, 22.268], [-2.796, 2.825, 22.267], [-1.101, 5.221, 22.268], [-1.95, 9.41, 22.271], [-0.254, 1.032, 22.27], [1.437, 3.424, 22.269], [0.592, 7.616, 22.268], [-5.335, 4.621, 22.27], [-3.641, 7.018, 22.27], [0.594, 7.614, 24.364], [-5.332, 4.622, 24.37], [-3.639, 7.015, 24.369], [3.133, 5.816, 24.367], [-2.794, 2.824, 24.361], [-1.099, 5.219, 24.366], [-1.947, 9.411, 24.37], [-0.253, 1.029, 24.368], [1.439, 3.424, 24.365], [5.246, 6.119, 24.406], [-0.679, 3.124, 24.398], [1.016, 5.52, 24.404], [0.172, 9.711, 24.408], [-5.759, 6.721, 24.41], [3.557, 3.722, 24.405], [2.708, 7.915, 24.404], [-3.216, 4.921, 24.405], [-1.524, 7.32, 24.408]]}, "structure_relaxed_in_r2scan": {"lattice_angstrom": [[7.62, 5.388, 0.0], [-7.62, 5.388, 0.0], [2.709, -1.526, 42.631]], "species": ["N", "N", "N", "N", "N", "N", "N", "N", "Ti", "N", "Ti", "Ti", "Ti", "Ti", "Ti", "Ti", "Ti", "Ti", "Ti", "Ti", "Ti", "Ti", "Ti", "N", "Ti", "N", "N", "Ti", "N", "N", "N", "Ti", "N", "N", "N", "Ti", "S", "S", "S", "S", "Zn", "Zn", "Zn", "S", "Zn", "S", "S", "Zn", "Zn", "Zn", "S", "Zn", "Zn", "Zn", "Zn", "S", "S", "S", "S", "S", "S", "S", "S", "Zn", "Zn", "Zn", "Zn", "S", "S", "S", "S", "Zn", "Zn", "Zn", "Zn", "S", "S", "S", "S", "Zn", "Zn", "Zn", "Zn", "S", "S", "S", "S", "Zn", "Zn", "Zn", "Zn", "S", "S", "S", "S", "Zn", "Zn", "Zn", "Zn", "S", "S", "S", "S", "Zn", "Zn", "Zn", "Zn", "S", "S", "S", "S", "Zn", "Zn", "Zn", "Zn", "S", "S", "S", "S", "Zn", "Zn", "Zn", "Zn", "Zn", "Zn", "Zn", "S", "S", "S", "Zn", "S", "S", "S", "S", "Zn", "Zn", "Zn", "Zn", "S", "Zn", "Zn", "Zn", "S", "S", "S", "S", "Ti", "N", "N", "N", "Ti", "N", "N", "N", "Ti", "N", "N", "N", "Ti", "Ti", "Ti", "Ti", "Ti", "Ti", "Ti", "Ti", "Ti", "Ti", "Ti", "Ti", "Ti", "N", "Ti", "Ti", "N", "N", "N", "N", "N", "N", "N", "N", "N", "N", "N", "N", "N", "N", "N", "N", "N", "Ti", "Ti", "Ti", "Ti", "Ti", "Ti", "Ti", "Ti", "Ti", "N", "N", "N", "N", "N", "N", "N", "N", "N", "Ti", "Ti", "Ti", "Ti", "Ti", "Ti", "Ti", "Ti", "Ti", "N", "N", "N", "N", "N", "N", "N", "N", "N", "Ti", "Ti", "Ti", "Ti", "Ti", "Ti", "Ti", "Ti", "Ti"], "cartesian_positions_angstrom": [[-1.692, 7.04, -16.127], [2.542, 7.637, -16.126], [-5.922, 6.449, -16.122], [0.003, 9.437, -16.12], [5.083, 5.853, -16.116], [3.396, 3.45, -16.116], [-3.391, 4.65, -16.107], [-0.841, 2.854, -16.102], [-5.504, 4.345, -16.166], [0.845, 5.247, -16.097], [-2.106, 9.14, -16.158], [-1.275, 4.94, -16.161], [-2.955, 2.575, -16.152], [-3.806, 6.736, -16.142], [2.946, 5.534, -16.159], [1.282, 3.17, -16.142], [-0.417, 0.761, -16.149], [0.43, 7.332, -16.136], [-1.685, 7.018, -14.159], [2.556, 7.626, -14.15], [-5.917, 6.448, -14.152], [5.091, 5.864, -14.136], [-0.848, 2.874, -14.073], [-1.318, 4.972, -14.093], [3.414, 3.482, -14.065], [-5.522, 4.355, -14.098], [-2.088, 9.137, -14.077], [-0.008, 9.45, -14.049], [1.317, 3.121, -14.073], [-2.954, 2.532, -14.057], [2.956, 5.567, -14.051], [0.844, 5.23, -14.012], [-0.417, 0.773, -14.025], [0.421, 7.328, -14.006], [-3.804, 6.743, -14.005], [-3.412, 4.642, -13.983], [0.133, 4.256, -11.625], [-3.703, 4.075, -11.488], [3.856, 4.023, -11.437], [0.025, 9.449, -11.422], [1.862, 3.069, -10.923], [2.011, 8.469, -10.923], [-1.868, 8.376, -10.862], [5.722, 6.836, -9.683], [0.006, 5.35, -9.612], [-5.712, 6.721, -9.489], [1.919, 6.728, -9.477], [-3.796, 5.36, -9.605], [3.908, 5.504, -9.506], [7.526, 5.507, -9.497], [-1.89, 6.682, -9.416], [-1.907, 2.644, -7.73], [1.911, 2.705, -7.574], [1.914, 8.093, -7.566], [-1.898, 8.102, -7.533], [3.819, 4.056, -7.635], [0.004, 9.444, -7.631], [0.003, 4.036, -7.661], [-3.804, 4.046, -7.646], [1.903, 6.722, -5.699], [-1.901, 6.716, -5.688], [-1.902, 1.37, -5.737], [1.911, 1.339, -5.702], [-3.809, 5.368, -5.732], [-0.014, 0.01, -5.715], [0.003, 5.362, -5.74], [3.83, 5.396, -5.716], [-3.81, 4.041, -3.81], [0.0, 9.429, -3.81], [0.0, 4.041, -3.81], [3.81, 4.041, -3.81], [-1.905, 8.082, -3.81], [1.905, 2.694, -3.81], [1.905, 8.082, -3.81], [-1.905, 2.694, -3.81], [-1.905, 6.735, -1.905], [1.905, 1.347, -1.905], [1.905, 6.735, -1.905], [-1.905, 1.347, -1.905], [0.0, 0.0, -1.905], [3.81, 5.388, -1.905], [-3.81, 5.388, -1.905], [0.0, 5.388, -1.905], [0.0, 9.429, 0.0], [3.81, 4.041, 0.0], [-3.81, 4.041, 0.0], [0.0, 4.041, 0.0], [1.905, 2.694, 0.0], [-1.905, 2.694, 0.0], [-1.905, 8.082, 0.0], [1.905, 8.082, 0.0], [1.905, 1.347, 1.905], [-1.905, 1.347, 1.905], [-1.905, 6.735, 1.905], [1.905, 6.735, 1.905], [3.81, 5.388, 1.905], [0.0, 5.388, 1.905], [-7.62, 5.388, 1.905], [-3.81, 5.388, 1.905], [3.81, 4.041, 3.81], [0.0, 4.041, 3.81], [0.0, 9.429, 3.81], [-3.81, 4.041, 3.81], [-1.905, 2.694, 3.81], [1.905, 8.082, 3.81], [1.905, 2.694, 3.81], [-1.905, 8.082, 3.81], [-1.902, 1.355, 5.721], [1.904, 6.734, 5.721], [1.901, 1.356, 5.721], [-1.907, 6.732, 5.717], [-0.001, 5.382, 5.727], [-3.815, 5.393, 5.707], [3.812, 5.394, 5.708], [-0.0, 0.008, 5.7], [-0.001, 9.415, 7.586], [3.811, 4.037, 7.604], [-3.817, 4.032, 7.601], [-0.003, 4.064, 7.651], [1.889, 2.709, 7.629], [-1.893, 2.706, 7.628], [-1.908, 8.066, 7.635], [1.903, 8.061, 7.646], [-0.001, 10.797, 9.432], [3.806, 5.399, 9.478], [-3.807, 5.402, 9.468], [-5.717, 6.75, 9.541], [5.714, 6.749, 9.543], [-1.907, 6.743, 9.55], [-0.01, 5.342, 9.641], [1.899, 6.733, 9.566], [0.004, 9.376, 11.316], [-3.806, 4.035, 11.379], [3.8, 4.028, 11.394], [1.798, 2.813, 11.407], [-1.818, 2.811, 11.411], [1.902, 8.047, 11.518], [-1.902, 8.056, 11.51], [-0.005, 4.145, 11.593], [0.017, 0.292, 12.762], [3.754, 5.768, 12.824], [-3.721, 5.775, 12.825], [-5.709, 6.749, 13.329], [5.747, 6.721, 13.344], [-1.818, 6.771, 13.392], [2.018, 6.945, 13.527], [-1.551, 7.312, 15.889], [-1.941, 9.408, 15.91], [-5.335, 4.603, 15.916], [1.445, 3.439, 15.924], [2.706, 7.898, 15.916], [-2.804, 2.844, 15.954], [-1.092, 5.196, 15.968], [3.179, 5.785, 15.986], [-5.762, 6.732, 15.958], [-0.228, 1.024, 15.989], [0.543, 7.636, 15.997], [-3.66, 7.02, 16.002], [5.277, 6.147, 15.976], [1.011, 5.535, 15.985], [-0.668, 3.139, 16.039], [3.564, 3.725, 16.056], [-3.205, 4.9, 16.059], [0.176, 9.682, 16.065], [-5.329, 4.608, 18.049], [3.144, 5.834, 18.058], [1.445, 3.424, 18.044], [-1.944, 9.4, 18.046], [-2.81, 2.81, 18.056], [-1.093, 5.24, 18.068], [0.587, 7.604, 18.063], [2.706, 7.91, 18.006], [-0.242, 1.028, 18.071], [-3.642, 7.011, 18.072], [-1.529, 7.316, 18.014], [1.021, 5.517, 18.005], [5.259, 6.115, 18.021], [-5.754, 6.714, 18.026], [3.56, 3.725, 18.033], [-3.215, 4.913, 18.03], [-0.675, 3.128, 18.026], [0.171, 9.705, 18.034], [-3.638, 7.011, 20.172], [-1.944, 9.408, 20.173], [-0.251, 1.025, 20.172], [-1.102, 5.22, 20.172], [0.594, 7.611, 20.169], [-5.333, 4.619, 20.172], [1.444, 3.423, 20.172], [3.133, 5.817, 20.167], [-2.792, 2.823, 20.171], [1.019, 5.517, 20.132], [2.71, 7.908, 20.161], [-3.216, 4.92, 20.134], [3.559, 3.718, 20.148], [5.256, 6.119, 20.142], [-0.674, 3.118, 20.147], [-1.527, 7.314, 20.17], [0.17, 9.71, 20.138], [-5.758, 6.717, 20.154], [-1.522, 7.314, 22.276], [0.172, 9.708, 22.268], [-5.756, 6.714, 22.277], [1.018, 5.515, 22.271], [2.711, 7.913, 22.266], [-3.217, 4.918, 22.27], [3.558, 3.724, 22.263], [5.25, 6.113, 22.273], [-0.676, 3.124, 22.259], [3.135, 5.816, 22.261], [-2.793, 2.821, 22.275], [-1.098, 5.218, 22.261], [-1.948, 9.406, 22.279], [-0.251, 1.03, 22.264], [1.441, 3.421, 22.282], [0.595, 7.612, 22.266], [-5.332, 4.618, 22.27], [-3.642, 7.017, 22.264], [0.596, 7.614, 24.366], [-5.33, 4.62, 24.365], [-3.64, 7.014, 24.371], [3.132, 5.814, 24.368], [-2.793, 2.825, 24.365], [-1.098, 5.216, 24.365], [-1.945, 9.41, 24.367], [-0.255, 1.028, 24.367], [1.441, 3.423, 24.369], [5.25, 6.12, 24.398], [-0.677, 3.121, 24.368], [1.017, 5.523, 24.402], [0.171, 9.704, 24.403], [-5.757, 6.715, 24.397], [3.556, 3.717, 24.383], [2.71, 7.911, 24.376], [-3.215, 4.917, 24.403], [-1.517, 7.314, 24.387]]}}, {"contact_face": "(100)", "contact_strains_percent": [4.0, -2.0], "area_angstrom2": 82.1, "formula": "N61S55Ti63Zn52", "electron_barrier_eV": 1.25, "hole_barrier_eV": 2.11, "interface_energy_J_per_m2": 1.6, "rough_electron_barriers_at_the_semiconductors_upper_and_lower_faces_from_the_field_in_its_middle_eV": [0.73, 1.77], "k_mesh": [4, 2, 1], "largest_force_eV_per_angstrom": 0.094, "relaxation_settled": true, "thickest_mixed_layer_angstrom": 0.0, "contact_atoms": 124, "contact_atoms_over_3.6_angstrom_from_the_semiconductors": 91, "structure_from_the_learned_potential": {"lattice_angstrom": [[3.81, 5.388, 0.0], [-11.43, 5.388, 0.0], [-1.426, 2.968, 42.023]], "species": ["Ti", "N", "N", "N", "N", "Ti", "Ti", "N", "N", "Ti", "Ti", "N", "N", "Ti", "Ti", "N", "Ti", "Ti", "Ti", "Ti", "Ti", "Ti", "Ti", "Ti", "Ti", "N", "N", "N", "N", "N", "N", "N", "N", "Ti", "Ti", "S", "S", "S", "Zn", "S", "S", "S", "Zn", "S", "Zn", "Zn", "Zn", "Zn", "Zn", "Zn", "S", "S", "S", "S", "Zn", "Zn", "Zn", "Zn", "Zn", "S", "S", "S", "S", "S", "S", "S", "S", "Zn", "Zn", "Zn", "Zn", "S", "S", "S", "S", "Zn", "Zn", "Zn", "Zn", "S", "S", "S", "S", "Zn", "Zn", "Zn", "Zn", "S", "S", "S", "S", "Zn", "Zn", "Zn", "Zn", "S", "S", "S", "S", "Zn", "Zn", "Zn", "Zn", "S", "S", "S", "S", "Zn", "Zn", "Zn", "Zn", "S", "S", "S", "S", "Zn", "Zn", "Zn", "Zn", "S", "S", "S", "S", "Zn", "Zn", "Zn", "Zn", "Zn", "Zn", "Zn", "S", "Zn", "S", "S", "S", "Zn", "Zn", "S", "S", "S", "Zn", "S", "N", "N", "N", "Ti", "N", "N", "N", "Ti", "Ti", "Ti", "N", "N", "Ti", "Ti", "Ti", "Ti", "Ti", "Ti", "Ti", "Ti", "Ti", "Ti", "Ti", "Ti", "N", "N", "N", "Ti", "N", "N", "N", "N", "N", "N", "Ti", "N", "N", "N", "N", "N", "N", "N", "N", "N", "Ti", "Ti", "Ti", "Ti", "Ti", "Ti", "Ti", "Ti", "Ti", "N", "N", "N", "N", "N", "N", "N", "N", "N", "Ti", "Ti", "Ti", "Ti", "Ti", "Ti", "Ti", "Ti", "Ti", "N", "N", "N", "N", "N", "N", "N", "N", "N", "Ti", "Ti", "Ti", "Ti", "Ti", "Ti", "Ti", "Ti", "Ti"], "cartesian_positions_angstrom": [[-6.08, 6.485, -17.586], [1.125, 3.493, -17.509], [-10.725, 5.894, -17.495], [-1.841, 4.09, -17.499], [-1.422, 7.077, -17.487], [-0.593, 2.292, -17.551], [2.808, 4.709, -17.537], [1.547, 6.484, -17.49], [-4.81, 4.679, -17.464], [-3.541, 2.854, -17.527], [-3.119, 5.896, -17.523], [-7.339, 8.282, -17.455], [-4.389, 7.668, -17.453], [-0.137, 5.316, -17.523], [-6.51, 3.504, -17.5], [-7.761, 5.296, -17.441], [-5.642, 9.458, -17.487], [-9.006, 7.074, -17.492], [1.105, 3.491, -15.532], [-1.828, 4.083, -15.512], [-10.751, 5.936, -15.503], [-4.709, 4.543, -15.45], [-4.258, 7.703, -15.451], [-7.436, 8.424, -15.44], [-7.888, 5.247, -15.428], [-3.119, 5.831, -15.474], [-0.55, 2.326, -15.459], [2.818, 4.691, -15.4], [-6.493, 3.474, -15.38], [-3.526, 2.886, -15.387], [-9.076, 7.121, -15.342], [-5.678, 9.518, -15.346], [-0.133, 5.257, -15.347], [1.57, 6.509, -15.342], [-1.424, 7.04, -15.32], [-6.069, 6.495, -14.39], [-1.896, 6.788, -13.002], [-1.783, 1.188, -12.994], [0.006, 5.669, -12.79], [-7.56, 9.425, -11.644], [-7.633, 4.166, -11.616], [-3.824, 4.224, -11.592], [-2.11, 2.774, -11.341], [-0.019, 3.916, -11.358], [-5.687, 2.94, -11.286], [-5.643, 8.393, -11.025], [2.024, 2.984, -10.982], [-7.658, 10.754, -9.679], [-7.589, 5.355, -9.639], [-3.746, 5.39, -9.629], [-5.693, 6.717, -9.503], [-1.929, 1.332, -9.494], [-1.886, 6.79, -9.489], [-9.528, 6.682, -9.495], [-0.034, 5.399, -9.469], [-1.927, 2.68, -7.594], [-5.708, 8.082, -7.603], [-1.887, 8.103, -7.592], [-9.521, 8.066, -7.584], [-7.624, 9.434, -7.687], [-7.616, 4.058, -7.655], [-3.797, 4.072, -7.648], [-0.006, 4.015, -7.596], [-5.713, 6.734, -5.709], [-1.902, 6.74, -5.701], [-9.526, 6.717, -5.702], [-1.905, 1.333, -5.699], [-7.614, 5.379, -5.73], [-3.802, 5.386, -5.728], [-0.006, -0.02, -5.743], [-0.005, 5.389, -5.709], [-7.62, 4.041, -3.81], [-3.81, 4.041, -3.81], [-7.62, 9.429, -3.81], [0.0, 4.041, -3.81], [-5.715, 8.082, -3.81], [-5.715, 2.694, -3.81], [-9.525, 8.082, -3.81], [-1.905, 2.694, -3.81], [-5.715, 6.735, -1.905], [-1.905, 6.735, -1.905], [-9.525, 6.735, -1.905], [-1.905, 1.347, -1.905], [-7.62, 5.388, -1.905], [-3.81, 5.388, -1.905], [0.0, 0.0, -1.905], [0.0, 5.388, -1.905], [-7.62, 4.041, 0.0], [-3.81, 4.041, 0.0], [-7.62, 9.429, 0.0], [0.0, 4.041, 0.0], [-5.715, 8.082, 0.0], [-5.715, 2.694, 0.0], [-9.525, 8.082, 0.0], [-1.905, 2.694, 0.0], [-5.715, 6.735, 1.905], [-1.905, 6.735, 1.905], [-9.525, 6.735, 1.905], [-1.905, 1.347, 1.905], [-7.62, 5.388, 1.905], [-3.81, 5.388, 1.905], [0.0, 0.0, 1.905], [0.0, 5.388, 1.905], [-7.62, 4.041, 3.81], [-3.81, 4.041, 3.81], [-7.62, 9.429, 3.81], [0.0, 4.041, 3.81], [-5.715, 8.082, 3.81], [-5.715, 2.694, 3.81], [1.905, 2.694, 3.81], [-1.905, 2.694, 3.81], [-5.694, 6.744, 5.721], [-1.893, 6.745, 5.751], [-9.525, 6.754, 5.747], [-1.926, 1.318, 5.703], [-7.614, 5.411, 5.682], [-3.793, 5.388, 5.701], [0.007, 0.008, 5.683], [-0.019, 5.348, 5.733], [-7.616, 9.411, 7.603], [-7.56, 4.094, 7.612], [-0.043, 3.981, 7.648], [-3.808, 4.079, 7.656], [-5.654, 8.155, 7.555], [-1.878, 8.084, 7.659], [-1.954, 2.652, 7.588], [-9.542, 8.034, 7.72], [-11.301, 5.688, 9.138], [-7.621, 5.549, 9.423], [-3.814, 5.502, 9.51], [-5.689, 6.893, 9.533], [-0.088, 5.193, 9.649], [-1.97, 1.151, 9.455], [-1.863, 6.74, 9.61], [-9.486, 6.829, 9.701], [-5.586, 8.486, 11.156], [-1.943, 2.83, 10.937], [-3.752, 4.091, 11.36], [-7.444, 4.278, 11.363], [-0.036, 3.782, 11.452], [-5.653, 2.861, 11.369], [-7.326, 9.296, 12.482], [-2.398, 2.279, 13.869], [-5.417, 2.83, 13.816], [-4.993, 5.864, 13.915], [-0.673, 3.546, 13.916], [0.561, 1.674, 13.926], [-7.954, 6.42, 13.939], [-1.996, 5.283, 13.933], [-3.689, 4.084, 13.934], [-6.728, 4.636, 13.977], [-9.221, 8.186, 13.978], [1.03, 4.728, 13.992], [-4.569, 8.792, 14.011], [-9.581, 5.26, 14.023], [2.585, 6.02, 14.057], [-0.316, 6.455, 14.058], [-6.189, 7.542, 14.065], [-3.282, 7.029, 14.086], [-5.382, 2.885, 16.036], [-2.431, 2.339, 16.048], [0.568, 1.656, 16.054], [-2.005, 5.233, 16.057], [1.006, 4.637, 16.064], [-7.956, 6.469, 16.069], [-4.964, 5.791, 16.065], [-9.187, 8.253, 16.025], [-3.697, 4.062, 16.015], [-0.705, 3.477, 16.019], [-4.587, 8.873, 16.081], [-9.631, 5.256, 16.051], [-0.302, 6.463, 16.035], [-6.68, 4.648, 16.038], [2.654, 5.897, 16.05], [-3.277, 7.049, 16.051], [-6.239, 7.624, 16.073], [-7.509, 9.45, 16.173], [-5.387, 2.862, 18.165], [-1.998, 5.261, 18.177], [-2.418, 2.27, 18.172], [-4.544, 8.843, 18.195], [-4.968, 5.854, 18.184], [-7.507, 9.451, 18.208], [-7.928, 6.455, 18.196], [0.968, 4.668, 18.187], [0.538, 1.672, 18.189], [-6.247, 7.661, 18.164], [-6.651, 4.643, 18.15], [-3.263, 7.041, 18.148], [-9.206, 8.258, 18.153], [-9.619, 5.259, 18.16], [-0.737, 3.487, 18.147], [2.663, 5.862, 18.152], [-3.693, 4.061, 18.124], [-0.311, 6.47, 18.137], [-3.27, 7.054, 20.281], [-3.692, 4.062, 20.271], [-0.302, 6.46, 20.276], [-6.234, 7.651, 20.299], [-6.658, 4.66, 20.281], [-9.196, 8.252, 20.301], [-9.62, 5.262, 20.302], [-0.724, 3.464, 20.285], [2.659, 5.862, 20.298], [-7.926, 6.452, 20.302], [-4.54, 8.852, 20.294], [-4.969, 5.862, 20.289], [0.54, 1.675, 20.3], [-7.504, 9.451, 20.309], [-2.417, 2.267, 20.283], [0.964, 4.666, 20.292], [-5.389, 2.87, 20.282], [-1.995, 5.259, 20.279], [-4.963, 5.856, 22.385], [-5.384, 2.868, 22.384], [-1.997, 5.262, 22.37], [-7.923, 6.456, 22.402], [-4.54, 8.848, 22.388], [0.539, 1.669, 22.406], [-7.504, 9.451, 22.41], [-2.42, 2.271, 22.378], [0.968, 4.666, 22.402], [-9.614, 5.268, 22.45], [-6.237, 7.65, 22.442], [-6.649, 4.651, 22.413], [2.658, 5.864, 22.452], [-9.206, 8.253, 22.457], [-0.308, 6.471, 22.416], [-0.731, 3.477, 22.425], [-3.264, 7.052, 22.419], [-3.695, 4.067, 22.416]]}, "structure_relaxed_in_r2scan": {"lattice_angstrom": [[3.81, 5.388, 0.0], [-11.43, 5.388, 0.0], [-1.429, 2.954, 42.035]], "species": ["Ti", "N", "N", "N", "N", "Ti", "Ti", "N", "N", "Ti", "Ti", "N", "N", "Ti", "Ti", "N", "Ti", "Ti", "Ti", "Ti", "Ti", "Ti", "Ti", "Ti", "Ti", "N", "N", "N", "N", "N", "N", "N", "N", "Ti", "Ti", "S", "S", "S", "Zn", "S", "S", "S", "Zn", "S", "Zn", "Zn", "Zn", "Zn", "Zn", "Zn", "S", "S", "S", "S", "Zn", "Zn", "Zn", "Zn", "Zn", "S", "S", "S", "S", "S", "S", "S", "S", "Zn", "Zn", "Zn", "Zn", "S", "S", "S", "S", "Zn", "Zn", "Zn", "Zn", "S", "S", "S", "S", "Zn", "Zn", "Zn", "Zn", "S", "S", "S", "S", "Zn", "Zn", "Zn", "Zn", "S", "S", "S", "S", "Zn", "Zn", "Zn", "Zn", "S", "S", "S", "S", "Zn", "Zn", "Zn", "Zn", "S", "S", "S", "S", "Zn", "Zn", "Zn", "Zn", "S", "S", "S", "S", "Zn", "Zn", "Zn", "Zn", "Zn", "Zn", "Zn", "S", "Zn", "S", "S", "S", "Zn", "Zn", "S", "S", "S", "Zn", "S", "N", "N", "N", "Ti", "N", "N", "N", "Ti", "Ti", "Ti", "N", "N", "Ti", "Ti", "Ti", "Ti", "Ti", "Ti", "Ti", "Ti", "Ti", "Ti", "Ti", "Ti", "N", "N", "N", "Ti", "N", "N", "N", "N", "N", "N", "Ti", "N", "N", "N", "N", "N", "N", "N", "N", "N", "Ti", "Ti", "Ti", "Ti", "Ti", "Ti", "Ti", "Ti", "Ti", "N", "N", "N", "N", "N", "N", "N", "N", "N", "Ti", "Ti", "Ti", "Ti", "Ti", "Ti", "Ti", "Ti", "Ti", "N", "N", "N", "N", "N", "N", "N", "N", "N", "Ti", "Ti", "Ti", "Ti", "Ti", "Ti", "Ti", "Ti", "Ti"], "cartesian_positions_angstrom": [[-6.078, 6.492, -17.622], [1.119, 3.505, -17.528], [-10.731, 5.91, -17.52], [-1.843, 4.104, -17.524], [-1.418, 7.084, -17.516], [-0.606, 2.314, -17.581], [2.81, 4.723, -17.572], [1.544, 6.5, -17.525], [-4.809, 4.689, -17.486], [-3.554, 2.872, -17.56], [-3.105, 5.9, -17.555], [-7.345, 8.296, -17.479], [-4.389, 7.677, -17.482], [-0.14, 5.336, -17.561], [-6.497, 3.483, -17.537], [-7.758, 5.299, -17.472], [-5.637, 9.473, -17.532], [-9.02, 7.085, -17.535], [1.109, 3.502, -15.556], [-1.833, 4.103, -15.548], [-10.762, 5.953, -15.531], [-4.727, 4.551, -15.479], [-4.24, 7.681, -15.485], [-7.424, 8.443, -15.478], [-7.906, 5.275, -15.465], [-3.131, 5.85, -15.514], [-0.548, 2.338, -15.497], [2.816, 4.701, -15.455], [-6.494, 3.48, -15.421], [-3.53, 2.902, -15.42], [-9.067, 7.126, -15.394], [-5.681, 9.529, -15.39], [-0.134, 5.27, -15.392], [1.556, 6.532, -15.378], [-1.415, 7.047, -15.336], [-6.074, 6.508, -14.329], [-1.908, 6.742, -13.017], [-1.768, 1.182, -13.013], [0.022, 5.709, -12.724], [-7.559, 9.421, -11.591], [-7.638, 4.148, -11.582], [-3.823, 4.198, -11.536], [-2.093, 2.763, -11.366], [-0.009, 3.919, -11.324], [-5.692, 2.914, -11.321], [-5.645, 8.359, -11.02], [2.028, 2.972, -10.952], [-7.658, 10.753, -9.654], [-7.584, 5.336, -9.622], [-3.744, 5.375, -9.598], [-5.695, 6.699, -9.48], [-1.924, 1.329, -9.485], [-1.892, 6.781, -9.48], [-9.523, 6.669, -9.471], [-0.038, 5.401, -9.452], [-1.923, 2.68, -7.598], [-5.71, 8.077, -7.598], [-1.889, 8.1, -7.595], [-9.52, 8.063, -7.578], [-7.624, 9.425, -7.662], [-7.618, 4.046, -7.633], [-3.796, 4.058, -7.621], [-0.002, 4.012, -7.58], [-5.714, 6.732, -5.698], [-1.901, 6.739, -5.694], [-9.526, 6.715, -5.691], [-1.904, 1.334, -5.692], [-7.614, 5.378, -5.735], [-3.8, 5.388, -5.73], [-0.007, -0.019, -5.747], [-0.004, 5.392, -5.712], [-7.62, 4.041, -3.81], [-3.81, 4.041, -3.81], [-7.62, 9.429, -3.81], [0.0, 4.041, -3.81], [-5.715, 8.082, -3.81], [-5.715, 2.694, -3.81], [-9.525, 8.082, -3.81], [-1.905, 2.694, -3.81], [-5.715, 6.735, -1.905], [-1.905, 6.735, -1.905], [-9.525, 6.735, -1.905], [-1.905, 1.347, -1.905], [-7.62, 5.388, -1.905], [-3.81, 5.388, -1.905], [0.0, 0.0, -1.905], [0.0, 5.388, -1.905], [-7.62, 4.041, 0.0], [-3.81, 4.041, 0.0], [-7.62, 9.429, 0.0], [0.0, 4.041, 0.0], [-5.715, 8.082, 0.0], [-5.715, 2.694, 0.0], [-9.525, 8.082, 0.0], [-1.905, 2.694, 0.0], [-5.715, 6.735, 1.905], [-1.905, 6.735, 1.905], [-9.525, 6.735, 1.905], [-1.905, 1.347, 1.905], [-7.62, 5.388, 1.905], [-3.81, 5.388, 1.905], [0.0, 0.0, 1.905], [0.0, 5.388, 1.905], [-7.62, 4.041, 3.81], [-3.81, 4.041, 3.81], [-7.62, 9.429, 3.81], [0.0, 4.041, 3.81], [-5.715, 8.082, 3.81], [-5.715, 2.694, 3.81], [1.905, 2.694, 3.81], [-1.905, 2.694, 3.81], [-5.693, 6.746, 5.719], [-1.893, 6.743, 5.746], [-9.521, 6.749, 5.737], [-1.924, 1.32, 5.705], [-7.612, 5.41, 5.688], [-3.794, 5.386, 5.71], [0.009, 0.007, 5.687], [-0.018, 5.349, 5.737], [-7.613, 9.408, 7.602], [-7.557, 4.091, 7.611], [-0.038, 3.985, 7.641], [-3.801, 4.074, 7.657], [-5.648, 8.15, 7.565], [-1.875, 8.084, 7.658], [-1.948, 2.651, 7.596], [-9.537, 8.038, 7.711], [-11.3, 5.664, 9.17], [-7.609, 5.542, 9.439], [-3.809, 5.499, 9.523], [-5.679, 6.887, 9.535], [-0.083, 5.196, 9.655], [-1.964, 1.158, 9.467], [-1.859, 6.743, 9.603], [-9.479, 6.826, 9.671], [-5.577, 8.463, 11.197], [-1.928, 2.854, 10.947], [-3.748, 4.097, 11.372], [-7.445, 4.267, 11.374], [-0.014, 3.79, 11.446], [-5.646, 2.878, 11.356], [-7.311, 9.291, 12.481], [-2.405, 2.272, 13.885], [-5.419, 2.828, 13.825], [-4.998, 5.856, 13.934], [-0.685, 3.545, 13.94], [0.557, 1.668, 13.955], [-7.959, 6.424, 13.967], [-1.999, 5.276, 13.955], [-3.695, 4.082, 13.964], [-6.734, 4.64, 13.991], [-9.241, 8.196, 13.981], [1.039, 4.713, 14.007], [-4.579, 8.796, 14.025], [-9.578, 5.26, 14.024], [2.575, 6.025, 14.052], [-0.32, 6.439, 14.05], [-6.181, 7.515, 14.048], [-3.287, 7.034, 14.071], [-5.378, 2.863, 16.049], [-2.423, 2.318, 16.064], [0.567, 1.659, 16.08], [-2.015, 5.243, 16.068], [0.975, 4.652, 16.081], [-7.958, 6.47, 16.089], [-4.973, 5.814, 16.084], [-9.188, 8.265, 16.019], [-3.702, 4.062, 16.037], [-0.72, 3.475, 16.028], [-4.572, 8.859, 16.09], [-9.639, 5.243, 16.042], [-0.307, 6.462, 16.028], [-6.675, 4.646, 16.045], [2.656, 5.883, 16.035], [-3.276, 7.048, 16.036], [-6.243, 7.631, 16.052], [-7.506, 9.437, 16.185], [-5.394, 2.863, 18.164], [-1.995, 5.256, 18.173], [-2.425, 2.272, 18.174], [-4.547, 8.843, 18.194], [-4.969, 5.853, 18.184], [-7.509, 9.45, 18.195], [-7.927, 6.451, 18.196], [0.967, 4.668, 18.19], [0.526, 1.676, 18.191], [-6.248, 7.656, 18.168], [-6.654, 4.64, 18.176], [-3.262, 7.032, 18.143], [-9.202, 8.244, 18.159], [-9.63, 5.274, 18.159], [-0.733, 3.481, 18.174], [2.657, 5.863, 18.157], [-3.699, 4.058, 18.146], [-0.312, 6.471, 18.144], [-3.27, 7.052, 20.271], [-3.695, 4.061, 20.265], [-0.311, 6.462, 20.27], [-6.24, 7.648, 20.292], [-6.664, 4.662, 20.271], [-9.197, 8.246, 20.298], [-9.63, 5.266, 20.295], [-0.725, 3.461, 20.283], [2.657, 5.861, 20.293], [-7.928, 6.439, 20.291], [-4.547, 8.854, 20.287], [-4.977, 5.861, 20.283], [0.538, 1.684, 20.284], [-7.51, 9.449, 20.293], [-2.414, 2.261, 20.285], [0.962, 4.657, 20.273], [-5.397, 2.88, 20.284], [-1.992, 5.247, 20.284], [-4.963, 5.85, 22.372], [-5.388, 2.864, 22.376], [-1.998, 5.261, 22.368], [-7.918, 6.447, 22.386], [-4.545, 8.843, 22.377], [0.528, 1.672, 22.39], [-7.504, 9.445, 22.408], [-2.425, 2.271, 22.369], [0.964, 4.67, 22.383], [-9.618, 5.269, 22.433], [-6.241, 7.641, 22.418], [-6.65, 4.639, 22.364], [2.663, 5.86, 22.428], [-9.209, 8.246, 22.436], [-0.314, 6.475, 22.394], [-0.74, 3.478, 22.39], [-3.266, 7.042, 22.406], [-3.693, 4.063, 22.384]]}}, {"contact_face": "(110)", "contact_strains_percent": [4.0, 4.0], "area_angstrom2": 41.1, "formula": "N26S29Ti28Zn25", "electron_barrier_eV": 1.17, "hole_barrier_eV": 2.19, "interface_energy_J_per_m2": 1.43, "rough_electron_barriers_at_the_semiconductors_upper_and_lower_faces_from_the_field_in_its_middle_eV": [0.53, 1.8], "k_mesh": [6, 4, 1], "largest_force_eV_per_angstrom": 0.087, "relaxation_settled": true, "thickest_mixed_layer_angstrom": 0.0, "contact_atoms": 54, "contact_atoms_over_3.6_angstrom_from_the_semiconductors": 32, "structure_from_the_learned_potential": {"lattice_angstrom": [[0.0, 5.388, 0.0], [-7.62, 0.0, 0.0], [0.527, -2.208, 40.145]], "species": ["Ti", "N", "N", "Ti", "N", "Ti", "Ti", "Ti", "Ti", "N", "N", "N", "N", "Ti", "N", "Ti", "Ti", "S", "S", "S", "S", "Zn", "Zn", "Zn", "Zn", "S", "S", "S", "S", "Zn", "Zn", "S", "S", "Zn", "Zn", "S", "S", "Zn", "Zn", "S", "S", "Zn", "Zn", "S", "S", "Zn", "Zn", "S", "S", "Zn", "Zn", "S", "S", "Zn", "Zn", "S", "S", "Zn", "Zn", "Zn", "S", "S", "Zn", "Zn", "Zn", "S", "S", "Zn", "S", "S", "S", "Ti", "Ti", "N", "Ti", "N", "N", "Ti", "Ti", "Ti", "N", "N", "N", "Ti", "N", "Ti", "Ti", "N", "N", "Ti", "N", "N", "N", "Ti", "Ti", "Ti", "N", "N", "N", "Ti", "Ti", "Ti", "N", "N", "N", "Ti", "Ti", "Ti"], "cartesian_positions_angstrom": [[-3.207, 4.658, -15.256], [-1.925, 2.86, -15.27], [-4.497, 1.046, -15.241], [-0.63, 1.048, -15.175], [-7.012, 4.645, -15.181], [-5.775, 2.842, -15.114], [-3.203, 1.939, -13.787], [-0.716, 3.757, -13.77], [-5.725, 5.561, -13.729], [-4.5, 3.708, -13.702], [-1.901, 0.203, -13.699], [-7.021, 1.947, -13.58], [-1.958, 2.864, -12.496], [-3.261, 4.608, -12.475], [-4.392, 0.991, -12.411], [-0.88, 1.321, -12.306], [-5.438, 2.573, -12.119], [-7.091, 4.596, -11.756], [-4.011, 3.648, -10.569], [-1.863, 1.248, -9.755], [-5.841, 1.471, -9.595], [-7.581, 5.407, -9.395], [-3.928, 0.2, -9.358], [-1.924, 2.673, -7.778], [-5.68, 2.731, -7.633], [-0.01, 3.999, -7.627], [-3.785, 4.09, -7.511], [-5.721, 1.352, -5.733], [-1.894, 1.388, -5.779], [-3.788, 0.046, -5.648], [-0.016, 0.005, -5.719], [-3.81, 4.041, -3.81], [0.0, 4.041, -3.81], [-1.905, 2.694, -3.81], [-5.715, 2.694, -3.81], [-1.905, 1.347, -1.905], [-5.715, 1.347, -1.905], [0.0, 0.0, -1.905], [-3.81, 0.0, -1.905], [0.0, 4.041, 0.0], [-3.81, 4.041, 0.0], [-5.715, 2.694, 0.0], [-1.905, 2.694, 0.0], [-5.715, 1.347, 1.905], [-1.905, 1.347, 1.905], [-3.81, 0.0, 1.905], [0.0, 0.0, 1.905], [-3.81, 4.041, 3.81], [0.0, 4.041, 3.81], [-1.905, 2.694, 3.81], [-5.715, 2.694, 3.81], [-1.915, 1.338, 5.722], [-5.709, 1.335, 5.717], [-0.004, 0.0, 5.69], [-3.81, -0.021, 5.721], [-0.005, 4.03, 7.596], [-3.812, 4.054, 7.694], [-5.707, 2.692, 7.585], [-1.92, 2.685, 7.601], [-0.005, 5.376, 9.49], [-5.706, 1.331, 9.516], [-1.922, 1.332, 9.54], [-3.815, 5.379, 9.644], [-5.744, 2.995, 11.046], [-1.899, 3.0, 11.087], [-0.003, 4.14, 11.413], [-3.834, 4.066, 11.662], [-3.653, 4.541, 14.146], [-3.906, 1.481, 14.263], [-1.441, 3.397, 14.285], [-6.485, 5.136, 14.306], [-0.157, 1.549, 14.958], [-2.741, 2.477, 16.172], [-6.554, 2.399, 16.179], [-5.191, 0.618, 16.176], [-3.946, 4.226, 16.182], [-1.351, 0.696, 16.193], [-0.135, 4.245, 16.208], [-5.25, 3.308, 17.519], [-2.647, 5.165, 17.535], [-3.951, 1.544, 17.581], [-1.426, 3.351, 17.606], [-6.473, 5.123, 17.608], [-0.141, 1.547, 17.709], [-3.949, 4.236, 19.066], [-2.693, 2.456, 19.057], [-5.21, 0.632, 19.058], [-6.473, 2.451, 19.099], [-1.422, 0.639, 19.103], [-0.142, 4.241, 19.068], [-3.95, 1.541, 20.543], [-1.414, 3.343, 20.546], [-6.481, 5.132, 20.549], [-2.685, 5.138, 20.531], [-0.139, 1.544, 20.541], [-5.219, 3.337, 20.535], [-3.954, 4.231, 22.002], [-1.408, 0.646, 22.004], [-6.482, 2.443, 22.004], [-2.682, 2.441, 22.005], [-0.142, 4.237, 22.015], [-5.219, 0.646, 22.017], [-3.966, 1.53, 23.478], [-1.394, 3.348, 23.467], [-6.482, 5.137, 23.486], [-2.684, 5.135, 23.456], [-0.13, 1.558, 23.47], [-5.23, 3.327, 23.49]]}, "structure_relaxed_in_r2scan": {"lattice_angstrom": [[0.0, 5.388, 0.0], [-7.62, 0.0, 0.0], [0.526, -2.213, 40.141]], "species": ["Ti", "N", "N", "Ti", "N", "Ti", "Ti", "Ti", "Ti", "N", "N", "N", "N", "Ti", "N", "Ti", "Ti", "S", "S", "S", "S", "Zn", "Zn", "Zn", "Zn", "S", "S", "S", "S", "Zn", "Zn", "S", "S", "Zn", "Zn", "S", "S", "Zn", "Zn", "S", "S", "Zn", "Zn", "S", "S", "Zn", "Zn", "S", "S", "Zn", "Zn", "S", "S", "Zn", "Zn", "S", "S", "Zn", "Zn", "Zn", "S", "S", "Zn", "Zn", "Zn", "S", "S", "Zn", "S", "S", "S", "Ti", "Ti", "N", "Ti", "N", "N", "Ti", "Ti", "Ti", "N", "N", "N", "Ti", "N", "Ti", "Ti", "N", "N", "Ti", "N", "N", "N", "Ti", "Ti", "Ti", "N", "N", "N", "Ti", "Ti", "Ti", "N", "N", "N", "Ti", "Ti", "Ti"], "cartesian_positions_angstrom": [[-3.21, 4.668, -15.248], [-1.926, 2.866, -15.267], [-4.502, 1.047, -15.247], [-0.647, 1.057, -15.194], [-7.019, 4.65, -15.181], [-5.766, 2.843, -15.112], [-3.204, 1.937, -13.774], [-0.743, 3.767, -13.778], [-5.72, 5.563, -13.743], [-4.496, 3.716, -13.711], [-1.913, 0.208, -13.705], [-7.039, 1.959, -13.612], [-1.962, 2.865, -12.506], [-3.265, 4.604, -12.472], [-4.407, 1.0, -12.429], [-0.861, 1.318, -12.344], [-5.465, 2.596, -12.176], [-7.106, 4.608, -11.769], [-4.026, 3.648, -10.572], [-1.854, 1.248, -9.733], [-5.829, 1.455, -9.566], [-7.574, 5.398, -9.392], [-3.923, 0.192, -9.368], [-1.92, 2.665, -7.793], [-5.671, 2.726, -7.636], [-0.006, 3.991, -7.606], [-3.776, 4.076, -7.499], [-5.717, 1.35, -5.712], [-1.89, 1.385, -5.757], [-3.784, 0.047, -5.661], [-0.014, 0.008, -5.733], [-3.81, 4.041, -3.81], [0.0, 4.041, -3.81], [-1.905, 2.694, -3.81], [-5.715, 2.694, -3.81], [-1.905, 1.347, -1.905], [-5.715, 1.347, -1.905], [0.0, 0.0, -1.905], [-3.81, 0.0, -1.905], [0.0, 4.041, 0.0], [-3.81, 4.041, 0.0], [-5.715, 2.694, 0.0], [-1.905, 2.694, 0.0], [-5.715, 1.347, 1.905], [-1.905, 1.347, 1.905], [-3.81, 0.0, 1.905], [0.0, 0.0, 1.905], [-3.81, 4.041, 3.81], [0.0, 4.041, 3.81], [-1.905, 2.694, 3.81], [-5.715, 2.694, 3.81], [-1.911, 1.343, 5.721], [-5.708, 1.339, 5.714], [-0.002, 0.004, 5.697], [-3.807, -0.018, 5.728], [-0.001, 4.035, 7.591], [-3.806, 4.061, 7.685], [-5.702, 2.701, 7.588], [-1.915, 2.693, 7.608], [0.004, 5.38, 9.5], [-5.702, 1.338, 9.505], [-1.908, 1.341, 9.539], [-3.804, 5.392, 9.653], [-5.723, 2.998, 11.052], [-1.889, 2.991, 11.125], [0.01, 4.135, 11.407], [-3.819, 4.083, 11.617], [-3.587, 4.582, 14.232], [-3.918, 1.484, 14.258], [-1.455, 3.402, 14.263], [-6.481, 5.124, 14.309], [-0.157, 1.547, 14.961], [-2.749, 2.463, 16.18], [-6.572, 2.387, 16.188], [-5.2, 0.616, 16.185], [-3.949, 4.222, 16.221], [-1.344, 0.701, 16.196], [-0.131, 4.246, 16.205], [-5.266, 3.281, 17.513], [-2.64, 5.18, 17.529], [-3.952, 1.54, 17.584], [-1.43, 3.347, 17.603], [-6.482, 5.123, 17.612], [-0.15, 1.544, 17.728], [-3.95, 4.236, 19.068], [-2.711, 2.465, 19.051], [-5.194, 0.616, 19.044], [-6.476, 2.446, 19.092], [-1.428, 0.635, 19.097], [-0.136, 4.23, 19.07], [-3.954, 1.541, 20.536], [-1.418, 3.334, 20.542], [-6.483, 5.133, 20.551], [-2.664, 5.145, 20.534], [-0.134, 1.541, 20.562], [-5.248, 3.324, 20.558], [-3.948, 4.231, 21.995], [-1.415, 0.641, 22.007], [-6.489, 2.438, 22.007], [-2.681, 2.441, 21.982], [-0.15, 4.231, 22.004], [-5.213, 0.641, 22.005], [-3.965, 1.532, 23.468], [-1.409, 3.341, 23.455], [-6.484, 5.136, 23.473], [-2.688, 5.14, 23.45], [-0.128, 1.556, 23.445], [-5.23, 3.313, 23.459]]}}], "notes_on_the_results": {"notes": ["in cells 1 and 4 the two interfaces together are rich in the semiconductor's anions, as the search could choose among a face's endings and add atoms; a real contact with fewer to draw on could have another barrier", "the search could add or remove atoms at the chemical potentials given, as if from a reservoir, and the interface energy includes what that gained; had the two crystals been their only source, with pure elements left over, the same cells would give 2.78 J/m², or less if those elements reacted in turn", "the calculated gap is 0.2 to 0.4 eV narrower than the measured one"]}, "run_times": ["structure search with the learned potential PET-MAD, 7 runs (108 to 306 atoms): 506 to 1,514 s each on 16 vCPUs (AMD EPYC, Intel Xeon).", "r²SCAN relaxation in our DFT code (228 atoms): 891 s on 60 vCPUs (AMD EPYC).", "r²SCAN single point in our DFT code (228 atoms): 465 s on 60 vCPUs (AMD EPYC).", "r²SCAN relaxation in our DFT code, 3 runs (108 to 236 atoms): 179 to 604 s each on 16 vCPUs (AMD EPYC, Intel Xeon).", "r²SCAN single point in our DFT code (236 atoms): 278 s on 60 vCPUs (AMD EPYC).", "r²SCAN single point in our DFT code, 2 runs (108 to 231 atoms): 413 to 501 s each on 16 vCPUs (Intel Xeon)."]}